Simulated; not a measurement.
{"formula": "Ba2MgMoO6", "space_group": "Fm-3m", "property": "point defect", "of": {"defect": "Mg on Mo's site"}, "method": {"name": "r²SCAN supercell at one k-point, searched from several starting structures in PBEsol, corrected for its size, and set against HSE06's band edges", "program": "VASP 6.6.1, with our DFT code for the band edges and the permittivity, and pydefect 0.10.1 for the correction"}, "notes": ["The remaining notes are on the crystal's structure and ground state.", "The gap in r²SCAN is typically 20 to 30% too narrow, by our tests."], "structure": {"cell": {"a": 8.098}, "sites": [["Ba", "8c", 0.25, 0.25, 0.25], ["Mg", "4a", 0, 0, 0], ["Mo", "4b", 0.5, 0.5, 0.5], ["O", "24e", 0.2618, 0, 0]], "relaxed_in": "r²SCAN", "starting_structure": "a calculated one from the Materials Cloud three-dimensional crystals database, as copied in the data set Massive Atomic Diversity"}, "values": {"host_band_gap_eV": 3.46, "stable_charges": null, "transition_levels": [{"charges": "+1/0", "above_valence_band_eV": null, "below_conduction_band_eV": null}, {"charges": "0/-1", "above_valence_band_eV": null, "below_conduction_band_eV": null}, {"charges": "-1/-2", "above_valence_band_eV": null, "below_conduction_band_eV": null}, {"charges": "-2/-3", "above_valence_band_eV": null, "below_conduction_band_eV": null}, {"charges": "-3/-4", "above_valence_band_eV": null, "below_conduction_band_eV": null}], "formation_energy_with_fermi_level_at_valence_band_top_eV": {"+1": null, "0": null, "-1": null, "-2": null, "-3": null, "-4": 11.14}, "formation_energy_with_fermi_level_in_mid_gap_eV": null, "growth_for_these_energies": {"favours_the_defect": "most", "chemical_potentials_from_elements_at_0_K_eV": {"Mg": -4.85, "Mo": -8.63}, "in_equilibrium_with": ["O₂ gas at 1000 K and 1 bar", "solid MgO from the Materials Project", "solid BaO from the Materials Project"]}, "opposite_growth": {"chemical_potentials_from_elements_at_0_K_eV": {"Mg": -2.5, "Mo": 0.0}, "in_equilibrium_with": ["solid BaMoO₃ from the Materials Project"], "adds_to_formation_energy_eV": 6.28}, "unpaired_electrons": {"+1": 5, "0": 4, "-1": 3, "-2": 2, "-3": 1, "-4": 0}}, "ground_state": {"method": "r²SCAN", "program": "our DFT code", "energy_above_hull_meV_per_atom": 0, "magnetic_order": "none"}, "notes_on_the_results": {"notes": ["Charges from +2 to −4 were calculated, in a supercell of 60 atoms whose images lie 9.9 Å apart. There, at one mean-value k-point, away from Γ, VASP relaxed 29 defect structures with PBEsol, and then, with r²SCAN, the best at each charge that the defect held. A relaxation stops, often at its first step in the second functional, once it is predicted to gain under 4 meV more in the first or 8 meV in the second, and that gain is counted. One that runs out of steps may have up to 50 meV left. The size correction (after Kumagai and Oba) uses a static permittivity of 23.", "Aligned by the mean electrostatic potential, HSE06's valence-band top lies 0.75 eV below r²SCAN's, and its conduction-band bottom 0.24 eV above r²SCAN's, whose gap is 2.47 eV with the supercell's settings. Unless it is said below, a deep level stays put while those edges move, so its depth changes by that edge's shift.", "At a charge of −4, it has 6 O at 2.10 Å, where Mo had 6 O at 1.93 Å. At a charge of −3, with one unpaired electron and 81% of the atoms' spin on six O, it has 6 O at 2.08 Å, where Mo had 6 O at 1.93 Å. At a charge of −2, with two unpaired electrons and 84% of the atoms' spin on six O, it has 6 O at 2.07 Å, where Mo had 6 O at 1.93 Å. At a charge of −1, with three unpaired electrons and 83% of the atoms' spin on six O, it has 6 O at 2.02 to 2.08 Å, where Mo had 6 O at 1.93 Å. At a charge of 0, with four unpaired electrons and 84% of the atoms' spin on six O, it has 6 O at 2.00 to 2.06 Å, where Mo had 6 O at 1.93 Å.", "The following capture's numbers are only for information, and aren't settled, since the energy of one of its two charges isn't. At a charge of −1 the defect can capture an electron from the conduction-band bottom, which frees 1.82 eV. The atoms then move, by 1.5 amu^½ Å in mass-weighted distance, and give 0.50 eV to phonons, so the emission peaks at 1.32 eV. Of that relaxation, 0.30 eV is the correction for the cell's size, mostly for the ions' polarisation beyond it. The motion and its forces are only those within the cell. By the forces that set off that motion, the phonons' mean energy is 40 meV. That makes the band 0.33 eV wide at half its height in the cold, and 0.41 eV at 300 K. The classical barrier to capture and the Huang–Rhys factor are too sensitive to the small forces that were left on the initial structure to be given. Any error in HSE06's gap passes into these energies. Stiff modes rule the phonons' mean energy, so a Huang–Rhys factor made from it would be a lower bound. The electron is taken from its band's edge, though by this method it first traps itself in this crystal, by 0.27 eV, which would lower the zero-phonon line by as much. In our tests in GaN, this method's emission peaks were 0.15 to 0.9 eV too low.", "This method gives each carrier all of its band edge's move from r²SCAN to HSE06, or none of it, though a carrier may really take a part. Carriers that several atoms near the defect share are given none, which may leave the calculated state too low at a charge of +1, 0, −1, −2 and −3. Carriers in a wide orbital are given all of it, which raises the calculated state by 3.0 eV at a charge of +2, and may be too much. So the energy at a charge of +2, +1, 0, −1, −2 or −3 turns on that, and isn't settled. That leaves the list of stable charges and the levels (+1/0), (0/−1), (−1/−2), (−2/−3) and (−3/−4) unsettled.", "These numbers aren't settled, and are only for information. The charges that came out stable are +1, 0, −1, −2, −3 and −4. With the Fermi level at the valence-band top, the formation energy came out at 6.68 eV at a charge of +2, 3.71 eV at +1, 4.30 eV at 0, 5.45 eV at −1, 7.08 eV at −2 and 8.93 eV at −3. Counted from the valence-band top, the runs put the level (+1/0) at 0.59 eV, the level (0/−1) at 1.15 eV, the level (−1/−2) at 1.63 eV, the level (−2/−3) at 1.85 eV and the level (−3/−4) at 2.21 eV. In mid-gap the formation energy came out at 3.62 eV.", "O₂ is taken as no richer than at 1000 K and 1 bar, and all else is at 0 K. With the Fermi level less than 0.67 eV below the conduction-band bottom its energy is below zero, so it would form until it had pushed the Fermi level back.", "The size correction reaches 2.6 eV, so the energy at a charge of −3 and −4 is less sure. By this method, the last hole at a charge of +1 is bound hardly more deeply, if at all, than one that traps itself in the perfect crystal, which gains 0.47 eV with its self-interaction avoided. So it may belong or pass to the host, and that charge may not be stable. Its structure at a charge of +1 isn't described here, and may differ by bonds that are broken or made. Each charge's spin was chosen at a k-point that splits degenerate levels, and in PBEsol unless another came close there, so a higher one may be the true one. Only the nearest neighbours are listed, so longer bonds may be left out. In such a compound of Mo, HSE06's gap may be too wide as well as too narrow, and the levels' depths err with it. The edges' error also passes into the formation energies of charged states, and of those with a shallow or localised carrier."], "on_the_method": {"known_error": "This sort of defect wasn't checked systematically, but donors' levels deeper than 0.1 eV were 0.4 eV from measured ones on average, and anion vacancies' 0.6 eV; formation energies were 0.5 eV off for Schottky and Frenkel pairs, nearly all in halides, and a like calculation of neutral oxygen vacancies was 0.8 eV off."}}, "run_times": {"this_property": ["Our DFT code, r²SCAN single point (10 atoms, 4×4×4 k-mesh): 5 s on 4 vCPUs (AMD EPYC).", "Our DFT code, HSE06 single point (10 atoms, 4×4×4 k-mesh): 8 s on 16 vCPUs (AMD EPYC).", "Our DFT code, r²SCAN single point with band energies (10 atoms, 5×5×5 k-mesh, bands at 4 k-points): 6 s on 4 vCPUs (Intel Xeon).", "Our DFT code, r²SCAN DFPT Γ-point phonons, permittivity and Born charges with their ground state (10 atoms, 5×5×5 k-mesh, further k-points of its own for the field's response): 22 s on 16 vCPUs (Intel Xeon).", "pydefect, finite-size charge corrections, 36 runs: 1 to 3 s each on 4 vCPUs, summing to 74 s.", "Its runs, timed or not, include those on the perfect crystal, and any on an element, but not those behind its hull of competing phases."]}}